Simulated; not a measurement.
{"formula": "Ti2Nb5", "space_group": "I4/mmm", "property": "plasma frequency and Fermi velocity", "method": {"name": "r²SCAN", "program": "The DFT code and BoltzTraP2 26.3.1", "known_error": "In our tests on 28 metals, its plasma frequencies missed the measured ones by 13% in the median and were mostly too high, most of all in the magnets Fe and FeSn, at 1.7 and 2.6 times the measured."}, "notes": ["BoltzTraP2 interpolated the bands from 2590 irreducible k-points. The sums over the Fermi surface are at 300 K, without spin–orbit coupling. The plasma frequency is Drude's, unscreened. All electrons are taken to have one mean free path λ, which isn't calculated. Correlations that make electrons heavier are left out.", "These are the figures of the magnetic order that is given, and can change much with that order.", "The remaining notes are on the crystal's structure and ground state.", "r²SCAN can give a metal moments that are too large, or that the real one lacks, and can choose the wrong order."], "caution": "The crystal's structure or ground state is in some doubt; see the notes after the results.", "values": {"plasma_frequency_eV": 4.97, "rms_fermi_velocity_1e5_m_per_s": 3.48, "resistivity_times_mean_free_path_1e-16_ohm_m2": 7.49, "lowest_plasma_frequency_eV": 3.06, "highest_plasma_frequency_eV": 5.69, "resistivity_times_mean_free_path_along_best_axis_1e-16_ohm_m2": 5.76, "resistivity_times_mean_free_path_along_worst_axis_1e-16_ohm_m2": 18.8}, "structure": {"cell": {"a": 3.3, "c": 22.97}, "sites": [["Ti", "4e", 0, 0, 0.287], ["Nb", "2a", 0, 0, 0], ["Nb", "4e", 0, 0, 0.1425], ["Nb", "4e", 0, 0, 0.4275]], "relaxed_in": "r²SCAN", "starting_structure": "a calculated one from the Alexandria database"}, "ground_state": {"method": "r²SCAN", "program": "dft", "energy_above_hull_meV_per_atom": 29, "magnetic_order": "antiferromagnetic"}, "notes_on_the_results": {"notes": ["The plasma frequency is 5.69 eV in the ab plane and 3.06 along c, with a root mean square of 4.97. On their own k-mesh, these sums have 1.40 states per eV and atom at the Fermi level.", "The resistivity times λ is 5.76 × 10⁻¹⁶ Ω m² in the ab plane and 18.8 along c, with a harmonic mean of 7.49.", "The remaining notes are on the crystal's structure and ground state.", "In its magnetic order, a distortion strains the crystal by up to 1.3%, which is averaged out in the structure that is given."]}, "run_times": {"this_property": ["r²SCAN single point with band energies, 15 runs (14 atoms, 512 k-points, spin-polarised): from 44 s (bands at 68 k-points) to 2.0 min (bands at 432 k-points) on 16 vCPUs, summing to 18 min.", "BoltzTraP2, band interpolation and Boltzmann transport, 5 runs (14 atoms, 32 bands): from 9 s (68 irreducible k-points) to 62 s (2,590 irreducible k-points) on 4 vCPUs (AMD EPYC), summing to 1.8 min.", "Together these used 5.1 vCPU-hours."]}}